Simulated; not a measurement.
{"formula": "LiEuYSe3", "space_group": "C2/m", "property": "altermagnetism and spin splitting", "method": {"name": "r²SCAN", "program": "dft", "known_error": "Its classing of a given order agreed with a second analysis for all 137 antiferromagnets in our tests, so it is as sure as the calculated order and structure."}, "notes": ["These values belong to the calculated collinear order, which may well not be the real one, and another order would have others.", "The remaining notes are on the crystal's structure and ground state.", "r²SCAN can make the volume of a compound of divalent Eu 5% too small.", "r²SCAN can choose the wrong magnetic order in a metal."], "caution": "The crystal's structure or ground state is in some doubt; see the notes after the results.", "values": {"is_altermagnet": false, "largest_spin_moment_within_a_sphere_μB": 6.84}, "structure": {"cell": {"a": 17.626, "b": 4.082, "c": 8.558, "beta": 104.2}, "sites": [["Li", "4i", 0.0026, 0, 0.6992], ["Eu", "4i", 0.366, 0, 0.9339], ["Y", "4i", 0.3337, 0, 0.4103], ["Se", "2a", 0, 0, 0], ["Se", "2d", 0, 0.5, 0.5], ["Se", "4i", 0.1668, 0, 0.3538], ["Se", "4i", 0.1766, 0, 0.8235]], "relaxed_in": "r²SCAN", "starting_structure": "a calculated one from the Open Quantum Materials Database"}, "ground_state": {"method": "r²SCAN", "program": "dft", "energy_above_hull_meV_per_atom": 16, "magnetic_order": "antiferromagnetic", "kind_of_order_is_decided_in_this_method": false}, "notes_on_the_results": {"notes": ["In the calculated order, spins are parallel out to 4.58 Å, and opposed in all of the Eu–Eu pairs at 4.94 Å and in none at 6.14 Å. The real crystal's pattern can be another.", "It isn't an altermagnet, since a translation takes one spin's atoms to the other's, which makes the two spins' bands the same at every k-point. None of the orders that were searched is one.", "The remaining notes are on the crystal's structure and ground state.", "The magnetic order is undecided, since the lowest states are too close to rank with confidence.", "r²SCAN puts europium's filled 4f states too high, which often closes a gap. In that functional the crystal's electrons nearly fill whole bands, so the real one may well be a semiconductor."]}}